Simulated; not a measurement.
{"formula": "ScSiSe3", "space_group": "R-3", "property": "point defect", "of": {"defect": "Br on Se's site"}, "method": {"name": "r²SCAN+rVV10 supercell at one k-point, searched from several starting structures in PBEsol, corrected for its size, and set against HSE06's band edges", "program": "VASP 6.6.1, with our DFT code for the band edges and the permittivity, and pydefect 0.10.1 for the correction", "known_error": "Twenty donors' levels were 0.15 eV from measured ones on average, but the seven deeper than 0.1 eV were 0.4 off and the worst 1.4; formation energies were 0.5 eV off for Schottky and Frenkel pairs, nearly all in halides, and a like calculation of neutral oxygen vacancies was 0.8 eV off."}, "notes": ["Charges from +1 to −1 were calculated, in a supercell of 50 atoms whose images lie 10.0 Å apart. There, at one mean-value k-point, away from Γ, VASP relaxed ten defect structures with PBEsol, and then, with r²SCAN+rVV10, the best at each charge that the defect held. A relaxation stops, often at its first step in the second functional, once it is predicted to gain under 4 meV more in the first or 8 meV in the second, and that gain is counted. One that runs out of steps may have up to 50 meV left. The size correction (after Kumagai and Oba) uses a static permittivity of 5.7 to 14.7 by axis.", "Only the nearest neighbours are listed, so longer bonds may be left out.", "The remaining notes are on the crystal's structure and ground state.", "The gap in r²SCAN+rVV10 is typically 20 to 30% too narrow, by our tests."], "caution": "Some of these results are doubtful; see the notes after them.", "values": {"host_band_gap_eV": 2.03, "stable_charges": [1, 0], "transition_levels": [{"charges": "+1/0", "above_valence_band_eV": 1.92, "below_conduction_band_eV": 0.11, "kind": "shallow donor"}], "formation_energy_with_fermi_level_at_valence_band_top_eV": {"+1": -0.44, "0": 1.49}, "formation_energy_with_fermi_level_in_mid_gap_eV": 0.58, "growth_for_these_energies": {"favours_the_defect": "most", "chemical_potentials_from_elements_at_0_K_eV": {"Br": -1.33, "Se": -0.76}, "in_equilibrium_with": ["elemental Si", "solid ScBr₃ (structure by analogy)"]}}, "structure": {"cell": {"a": 6.492, "c": 19.977}, "sites": [["Sc", "6c", 0, 0, 0.1664], ["Si", "6c", 0, 0, 0.4437], ["Se", "18f", -0.0004, 0.34, 0.5857]], "relaxed_in": "r²SCAN+rVV10", "starting_structure": "a guess, made by putting other elements into another crystal's structure, and relaxing or resizing it with learned potentials"}, "ground_state": {"method": "r²SCAN+rVV10", "program": "our DFT code", "energy_above_hull_meV_per_atom": 0, "magnetic_order": "none"}, "notes_on_the_results": {"notes": ["Aligned by the mean electrostatic potential, HSE06's valence-band top lies 0.28 eV below r²SCAN+rVV10's, and its conduction-band bottom 0.29 eV above r²SCAN+rVV10's, whose gap is 1.47 eV with the supercell's settings. Unless it is said below, a deep level stays put while those edges move, so its depth changes by that edge's shift.", "The level (+1/0) is shallow: no deeper state of its electron was found by a search that began in PBEsol, and a hydrogen-like model with a calculated band mass of 0.92 free-electron masses binds it by roughly 0.11 eV.", "At a charge of +1, it has 1 Si at 2.41 Å and 2 Sc at 2.91 Å, where Se had 1 Si at 2.29 Å and 2 Sc at 2.74 Å.", "At a charge of −1 the extra electrons spread widely from each of the search's usual starting structures that settled in PBEsol, whose conduction band lies too low. So four distorted starting structures were relaxed again at a k-point where that band lies 0.08 eV higher. The lowest structure that kept those electrons localised gave no such state back at the usual k-point, with its atoms held. A DX centre isn't ruled out.", "Br₂ is taken as no richer than at 1000 K and 1 bar, and all else is at 0 K. With the Fermi level less than 0.44 eV above the valence-band top its energy is below zero, so it would form until it had pushed the Fermi level back."]}, "run_times": {"this_property": ["Our DFT code, r²SCAN single point, 2 runs (10 atoms): 7 s (50 k-points) and 13 s (196 k-points) on 4 vCPUs (AMD EPYC).", "Our DFT code, r²SCAN single point with band energies, 4 runs (10 atoms): from 7 s (98 k-points, bands at 4 k-points) to 16 s (50 k-points, bands at 65 k-points) on 4 vCPUs (AMD EPYC), summing to 48 s.", "Our DFT code, HSE06 single point with band energies (10 atoms, 81 k-points, bands at 3 k-points): 13 min on 16 vCPUs (AMD EPYC).", "Our DFT code, r²SCAN DFPT Γ-point phonons, permittivity and Born charges with their ground state (10 atoms, 81 k-points, further k-points of its own for the field's response): 57 s on 16 vCPUs (AMD EPYC).", "pydefect, finite-size charge corrections, 10 runs: 2 to 4 s each on 4 vCPUs, summing to 30 s.", "Its runs, timed or not, include those on the perfect crystal, and any on an element, but not those behind its hull of competing phases."]}}